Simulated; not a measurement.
{"formula": "TlBiMn2Cl8", "space_group": "P-1", "property": "effective masses", "method": {"name": "r²SCAN+U+rVV10 without spin–orbit coupling or phonons, as the bare bands' conductivity masses, averaged over each edge's carriers at 300 K", "program": "The DFT code and BoltzTraP2 26.3.1"}, "notes": ["A carrier's mass is the harmonic mean over directions.", "The distance to the next band is the least at one k-point, among the states within 0.1 eV of the edge.", "Spin–orbit coupling on its heavy atoms can change the masses markedly.", "The moments are held in their order, which a real crystal may have lost at 300 K. Another order, even of nearly the same energy, can halve or double a heavy mass.", "These masses can depend strongly on the U, and with the same U two codes differed by a quarter in one of our tests. Real carriers in such a crystal may hop as small polarons, which are left out.", "The remaining notes are on the crystal's structure and ground state.", "In our tests on five chlorides and bromides, the gap in r²SCAN with a U was up to 1.5 eV too narrow.", "With spin–orbit coupling a gap in r²SCAN+U+rVV10 is usually too narrow, so it needn't be nearer the real one than the gap without.", "r²SCAN+U+rVV10 can choose the wrong magnetic order, or give one to a crystal that really has none."], "caution": "Some of these results are doubtful; see the notes after them.", "values": {"electron_mass_mₑ": 2.6, "electron_masses_by_direction_mₑ": {"at 2° from [1−10]": 1.0, "at 8° from [11−1]": 9.6, "at 13° from [111]": 16}, "electron_density_of_states_mass_mₑ": 4.2, "effective_density_of_conduction_states_at_300_K_per_cm3": 2.2e+20, "distance_to_the_next_conduction_band_of_its_spin_eV": 0.15, "hole_mass_mₑ": 3.1, "hole_masses_by_direction_mₑ": {"along [110]": 1.2, "at 16° from [1−1−1]": 13, "at 15° from [1−11]": 13}, "hole_density_of_states_mass_mₑ": 5.1, "effective_density_of_valence_states_at_300_K_per_cm3": 2.9e+20, "distance_to_the_next_valence_band_of_its_spin_eV": 0.01}, "structure": {"cell": {"a": 6.273, "b": 6.317, "c": 8.729, "alpha": 77.55, "beta": 80.75, "gamma": 82.58}, "sites": [["Tl", "1a", 0, 0, 0], ["Bi", "1b", 0, 0, 0.5], ["Mn", "2i", 0.4745, 0.4556, 0.2202], ["Cl", "2i", 0.1476, 0.688, 0.7425], ["Cl", "2i", 0.2305, 0.7749, 0.2872], ["Cl", "2i", 0.3287, 0.2473, 0.482], ["Cl", "2i", 0.3828, 0.2741, 0.0253]], "relaxed_in": "r²SCAN+U+rVV10 (U = 1.7 eV on Mn)", "starting_structure": "a calculated one from the Alexandria database"}, "ground_state": {"method": "r²SCAN+U+rVV10", "program": "dft", "energy_above_hull_meV_per_atom": 83, "magnetic_order": "antiferromagnetic"}, "notes_on_the_results": {"notes": ["The magnetic cell is twice as large as the crystal's primitive cell. That folds the bands, so the next band can be the same one, brought from another wavevector."], "on_the_method": {"known_error": "We have no test on magnets or on bands as narrow as its holes', whose masses depend strongly on the functional and the U, and whose real carriers often hop as small polarons."}}, "run_times": {"this_property": ["r²SCAN+U+rVV10 single point with band energies, 6 runs (24 atoms, 72 k-points, spin-polarised): from 58 s (bands at 51 k-points) to 4.6 min (bands at 272 k-points) on 16 vCPUs (Intel Xeon), summing to 16 min.", "BoltzTraP2, band interpolation and Boltzmann transport (24 atoms, 16 bands, 551 irreducible k-points): 7 s on 4 vCPUs (Intel Xeon).", "Together these used 4.3 vCPU-hours."]}}